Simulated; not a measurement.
{"formula": "La3Ni2Ge7", "space_group": "Cmmm", "property": "orbital make-up of the electronic states", "method": {"name": "r²SCAN, with Löwdin's projections of the states", "program": "our DFT code", "known_error": "In our tests on 61 crystals, our DFT code and VASP agreed within 0.05 eV on a centre and 1 point on a share nine times in ten, but another choice of orbitals often changes a share by 10 to 60% of itself, and typically moves a centre by 0.1 eV, or by 0.3 for an early metal's d and 0.7 for a metal's p."}, "notes": ["Our DFT code projects the states on free atoms' orbitals, made orthogonal by Löwdin's method, and our own script averages over energy, so counts and shares are approximate.", "A shell's centre is the mean energy of the middle 80% of its filled states, over all its element's atoms, and its marks are the means around their 10% and 90% points. Its count includes its share of the bonds, so a formally empty shell has one too.", "Energies are from the Fermi level, and states are counted down to −12 eV, or −17 for La 5d, Ge 4s and Ge 4p. A shell may have gaps between its marks, so its centre is a mean and needn't be a level. Weight in a distant band can pull a mark far out, and the centre too.", "Densities of states are of both spins, and are converged to about 5%, except beside narrow peaks and in dips. Those at the Fermi level are averaged over about 0.1 eV, so beside a steep edge they take in its tail.", "The rest of the states lies in shells that aren't named, such as most elements' outer s, or in no orbital, as between the atoms. Most metals' empty p shells aren't projected on, so their neighbours' counts and shares take in part of that weight.", "The d shell of La is wide enough to take in part of the neighbours' states, so its weight in the filled states and at the Fermi level can be too high.", "The f shell of La is empty in the free atom, so its count is mixed in from other states, and its weight in the filled states and at the Fermi level depends much on the projection."], "structure": {"cell": {"a": 4.282, "b": 25.874, "c": 4.357}, "sites": [["La", "2a", 0, 0, 0], ["La", "4j", 0, 0.3164, 0.5], ["Ni", "4i", 0, 0.1284, 0], ["Ge", "2c", 0.5, 0, 0.5], ["Ge", "4i", 0, 0.221, 0], ["Ge", "4i", 0, 0.4109, 0], ["Ge", "4j", 0, 0.0889, 0.5]], "relaxed_in": "r²SCAN", "starting_structure": "a calculated one from the Alexandria database"}, "values": {"filled_shells": {"La 5d": {"electrons_per_atom": 2.3, "centre_eV": -2.92, "lower_mark_eV": -8.7, "upper_mark_eV": -0.5}, "La 4f": {"electrons_per_atom": 0.2, "centre_eV": -1.64, "lower_mark_eV": -5.6, "upper_mark_eV": -0.2}, "Ni 3d": {"electrons_per_atom": 8.9, "centre_eV": -2.3, "lower_mark_eV": -3.5, "upper_mark_eV": -1.0}, "Ge 4s": {"electrons_per_atom": 1.4, "centre_eV": -8.4, "lower_mark_eV": -10.4, "upper_mark_eV": -4.2}, "Ge 4p": {"electrons_per_atom": 2.7, "centre_eV": -2.9, "lower_mark_eV": -7.4, "upper_mark_eV": -0.7}}, "states_at_the_fermi_level_per_eV_per_atom": 0.34, "mean_states_per_eV_per_atom_in_ranges_from_the_fermi_level": {"−1.5 to 0 eV": 0.59, "−0.3 to 0 eV": 0.42, "0 to 0.3 eV": 0.27, "0 to 1.5 eV": 0.42}, "shares_at_the_fermi_level_percent": {"Ge 4p": 41, "La 5d": 25, "Ni 3d": 17, "Ge 4s": 7, "La 4f": 6, "the rest": 4}, "states_at_the_fermi_level_per_eV_per_atom_of_its_element": {"La 5d": 0.34, "La 4f": 0.082, "Ni 3d": 0.34, "Ge 4s": 0.043, "Ge 4p": 0.24}}, "ground_state": {"method": "r²SCAN", "program": "our DFT code", "energy_above_hull_meV_per_atom": 49, "magnetic_order": "none"}, "notes_on_the_results": {"notes": ["Within 1.5 eV of the Fermi level the density of states, per eV and atom and averaged over about 0.1 eV, is highest (0.74) at the lower end of that range. Within 1.5 eV of the Fermi level it is lowest (0.26) at +0.30 eV."]}, "run_times": {"this_property": ["Our DFT code, r²SCAN single point with density of states (12 atoms, 648 k-points, 3,840-point k-mesh for the density of states): 73 s on 16 vCPUs (AMD EPYC)."]}}